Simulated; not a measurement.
{"material": "amorphous SiO₂/largely crystalline HfO₂ with an oxide layer of 75% Ta and 25% B", "family": "dipole layers between amorphous silica and largely crystalline hafnia", "design": {"dopant": "Ta", "codopant": "B", "share": 25}, "added_cations_1e14_per_cm2": {"B": 1.81, "Ta": 5.44}, "method": "Learned potentials made this structure. NEP89 quenched the two films, and PET-MAD relaxed them, and then, with every mass set to 25 u, melted the middle of the stack at 5000 K, held it at 3200 K for 4.5 ps, cooled it to 1400 K in 9 ps and then to 100 K, and relaxed it. r²SCAN at 500 eV (PAW, Γ point, dipole correction) then relaxed it for up to 12 steps, towards 0.12 eV/Å. Atoms tagged 0 stayed where the potentials put them, and those tagged 2 moved as one body. The undoped stacks' and crystalline oxides' values were calculated beforehand in the DFT code, with the same PAW files. A threshold shift is the vacuum step of a blank, which is the same stack with a layer of HfO₂, less this stack's.", "check_against_measurements": "This method missed its check: for six elements, differences between mean shifts were 0.32 V off, where 0.25 was allowed and predicting no change gives 0.44. That supports a large change's direction, and not its size. The other quantities are unchecked.", "limits": "There is no silicon channel, gate metal or fixed charge, and the layer was put at the interface by hand. The potentials have no explicit long-range electrostatics. PET-MAD's energies favour large dipoles more than r²SCAN's do, so it probably exaggerates differences between layers. The slab's free faces can set its gap. The melt's height is fixed by an assumed volume for each oxide, which the added thickness mostly repeats.", "note": "This is one small glass. Its step scatters from glass to glass by 0.6 to 1.2 V, depending on the layer, so only the mean of many is a prediction. A state's shares are as the DFT code divides it among the atoms, and another division would give other shares.", "zero_of_the_shifts": "The blank only adds HfO₂ to HfO₂, which should shift nothing, yet its vacuum step lies 0.26 ± 0.05 V from that of the stack with no layer, for an unknown cause. So the zero of these shifts is unsure by about that much, and those from the blank were mostly more negative than the measured ones. This layer's mean shift is negative from the blank and positive from the stack with no layer, so the calculation doesn't show which way it moves a threshold.", "threshold_shift_of_all_cells_V": {"mean": -0.189, "standard_error": 0.071, "cells": 127, "mean_from_the_stack_with_no_layer": 0.075}, "r2SCAN": {"vacuum_step_hafnia_less_silica_eV": -0.629, "slab_gap_eV": 3.352, "highest_filled_state_shares": {"Si": 0.0, "O": 0.94, "Hf": 0.06, "Ta": 0.0, "B": 0.0}, "lowest_empty_state_shares": {"Si": 0.0, "O": 0.32, "Hf": 0.09, "Ta": 0.57, "B": 0.02}, "threshold_shift_V": -0.531, "largest_force_left_eV_per_angstrom": 0.074, "dopants": {"B": {"effective_coordination_number": 3.41, "oxygen_bond_angstrom": 1.424, "share_of_its_oxygens_on_Si": 0.29, "share_of_its_oxygens_on_Hf": 0.43}, "Ta": {"effective_coordination_number": 4.57, "oxygen_bond_angstrom": 1.911, "share_of_its_oxygens_on_Si": 0.08, "share_of_its_oxygens_on_Hf": 0.62}}, "Si_O_Si_bridges": 46, "oxygens_on_one_Si": 4, "O_O_bonds": 0}, "structure_from_the_learned_potentials": {"cell_angstrom": [10.5, 10.5, 30.0], "elements": "Si Si O O Si O Si O Si Si O O O O O O Si O O Si O O Si O O O O O Si O O O O Si O O Si Si O O Si O Si Si O O Si Si O O O O O O Si O O O O O O O Si O O Si O Si Si O O Si O O O O O O Hf O Hf O O O Hf O O O O O O O Hf O O Hf O O O Hf O Hf Hf Hf Hf O Hf O Hf Hf O Hf O O O O O Hf O O Hf Hf O O Hf Hf O O O O O O O O O Hf Hf O O O Hf O Hf Hf Ta O Ta O O O Ta O O O B Ta B O O Ta Ta O O O O O O O O O", "tags": "01010000111000011101111001001111111001100001110001010110001110011110111022211112211121111122122211112122122121122121211221212111121112221121111211111111111111111111111111", "positions_angstrom": [[4.026, 0.804, 6.233], [7.588, 3.346, 12.308], [7.85, 9.579, 5.387], [10.039, 5.271, 12.123], [6.425, 9.243, 6.144], [7.815, 1.216, 8.6], [9.622, 6.257, 6.062], [5.628, 2.714, 8.88], [5.015, 7.711, 10.668], [2.694, 2.657, 10.826], [2.006, 5.574, 11.412], [0.784, 2.546, 5.542], [5.471, 4.987, 5.593], [0.204, 5.222, 5.361], [9.85, 6.064, 7.68], [6.357, 7.482, 9.833], [6.823, 1.977, 9.691], [1.659, 10.019, 9.687], [6.724, 6.075, 7.654], [6.868, 6.078, 9.249], [0.102, 4.385, 9.843], [3.612, 3.867, 10.289], [0.74, 4.569, 11.33], [9.876, 7.841, 5.715], [8.093, 5.905, 5.552], [4.918, 9.302, 10.748], [2.8, 4.302, 5.481], [1.184, 4.244, 7.554], [8.644, 5.922, 11.589], [6.147, 0.959, 10.726], [1.418, 6.499, 9.04], [2.282, 1.929, 9.449], [6.337, 2.954, 13.288], [4.734, 4.027, 9.158], [5.772, 5.052, 9.816], [3.598, 0.368, 7.766], [8.024, 10.09, 8.51], [2.191, 6.823, 10.41], [8.291, 5.8, 9.988], [4.524, 2.376, 6.076], [1.084, 0.961, 5.845], [5.212, 10.276, 5.76], [9.383, 9.387, 5.956], [8.631, 9.06, 11.434], [0.582, 7.031, 15.821], [3.576, 1.832, 11.873], [1.238, 4.073, 5.942], [2.177, 0.593, 8.555], [4.113, 4.438, 7.734], [4.858, 10.458, 12.959], [6.049, 7.687, 5.746], [3.715, 7.084, 9.973], [2.629, 0.649, 5.364], [8.278, 9.352, 9.893], [5.857, 10.226, 11.694], [6.734, 9.429, 7.746], [9.28, 9.691, 7.562], [1.032, 0.646, 7.432], [7.565, 3.004, 10.712], [1.376, 3.13, 11.675], [1.555, 8.019, 11.258], [10.432, 10.447, 5.263], [4.257, 4.004, 6.176], [8.859, 2.476, 12.894], [0.178, 5.134, 18.784], [1.214, 9.585, 11.203], [10.122, 9.717, 11.588], [0.467, 5.274, 8.574], [3.352, 0.645, 12.95], [8.671, 7.506, 11.907], [2.115, 10.286, 12.352], [6.55, 6.152, 6.059], [5.41, 9.82, 23.925], [7.876, 8.401, 22.582], [2.861, 9.944, 24.038], [1.272, 3.333, 20.405], [9.126, 8.853, 15.703], [1.214, 1.391, 18.537], [5.104, 10.389, 17.473], [10.384, 9.971, 24.081], [9.712, 1.397, 23.728], [9.611, 0.02, 17.837], [0.174, 8.22, 22.039], [9.472, 2.939, 18.692], [9.479, 4.734, 23.595], [6.494, 6.681, 20.446], [3.362, 1.26, 16.924], [9.176, 6.55, 20.466], [9.736, 4.955, 16.41], [0.026, 4.786, 21.939], [2.972, 6.601, 23.966], [7.9, 4.549, 22.411], [4.032, 3.232, 17.571], [0.476, 3.06, 23.875], [8.345, 6.427, 24.056], [6.632, 10.005, 22.355], [1.526, 6.608, 20.368], [3.038, 1.105, 14.458], [5.348, 4.895, 21.939], [2.137, 4.882, 19.516], [5.44, 1.345, 22.119], [0.069, 7.934, 19.791], [4.115, 8.283, 23.476], [1.805, 3.056, 22.349], [7.376, 2.307, 18.417], [2.628, 8.31, 22.062], [1.517, 10.007, 22.432], [9.104, 7.759, 18.178], [4.167, 1.097, 23.729], [10.228, 0.911, 19.777], [3.861, 3.775, 19.551], [9.537, 8.076, 23.633], [0.285, 6.486, 23.937], [5.22, 8.375, 21.863], [2.706, 4.848, 22.121], [3.992, 9.894, 19.187], [5.693, 1.787, 24.737], [5.501, 5.0, 19.886], [5.374, 1.905, 18.337], [8.563, 3.006, 24.437], [6.841, 6.375, 22.538], [9.33, 4.676, 20.217], [7.951, 0.917, 23.007], [0.051, 1.236, 21.919], [4.235, 4.984, 23.63], [5.015, 8.181, 19.884], [3.428, 6.574, 16.843], [1.378, 8.268, 18.143], [7.339, 4.009, 19.644], [3.392, 3.061, 23.799], [9.996, 0.662, 14.051], [4.046, 6.43, 19.56], [5.418, 4.802, 17.698], [5.464, 6.813, 23.912], [2.645, 1.192, 22.207], [1.599, 6.511, 22.368], [5.587, 6.588, 16.682], [9.36, 9.507, 20.182], [5.924, 4.34, 24.417], [6.566, 9.593, 20.259], [2.172, 10.195, 18.268], [1.287, 9.908, 20.217], [7.909, 9.518, 18.785], [6.753, 2.854, 23.497], [10.064, 0.079, 15.934], [1.227, 9.912, 16.149], [0.128, 3.611, 17.273], [2.823, 7.777, 14.382], [7.083, 0.298, 17.466], [5.133, 7.159, 12.192], [6.335, 2.195, 15.036], [7.61, 4.974, 12.411], [7.316, 9.677, 12.217], [3.52, 9.232, 16.805], [3.86, 1.426, 15.543], [9.263, 7.075, 16.438], [8.913, 1.411, 13.767], [2.077, 3.968, 17.538], [5.207, 0.665, 15.521], [4.57, 7.24, 14.0], [2.25, 7.855, 16.29], [5.995, 8.332, 18.0], [5.529, 8.181, 15.212], [7.782, 1.066, 14.513], [4.962, 5.692, 14.87], [8.144, 1.101, 19.756], [10.301, 2.092, 16.224], [7.25, 2.964, 16.413], [4.44, 2.842, 15.528], [7.52, 6.461, 16.161]]}, "structure_after_r2SCAN": {"cell_angstrom": [10.5, 10.5, 30.0], "elements": "Si Si O O Si O Si O Si Si O O O O O O Si O O Si O O Si O O O O O Si O O O O Si O O Si Si O O Si O Si Si O O Si Si O O O O O O Si O O O O O O O Si O O Si O Si Si O O Si O O O O O O Hf O Hf O O O Hf O O O O O O O Hf O O Hf O O O Hf O Hf Hf Hf Hf O Hf O Hf Hf O Hf O O O O O Hf O O Hf Hf O O Hf Hf O O O O O O O O O Hf Hf O O O Hf O Hf Hf Ta O Ta O O O Ta O O O B Ta B O O Ta Ta O O O O O O O O O", "tags": "01010000111000011101111001001111111001100001110001010110001110011110111022211112211121111122122211112122122121122121211221212111121112221121111211111111111111111111111111", "positions_angstrom": [[4.026, 0.804, 6.233], [7.538, 3.429, 12.286], [7.85, 9.579, 5.387], [10.034, 5.328, 12.111], [6.425, 9.243, 6.144], [7.815, 1.216, 8.6], [9.622, 6.257, 6.062], [5.628, 2.714, 8.88], [5.002, 7.807, 10.672], [2.666, 2.672, 10.804], [2.007, 5.6, 11.41], [0.784, 2.546, 5.542], [5.471, 4.987, 5.593], [0.204, 5.222, 5.361], [9.85, 6.064, 7.68], [6.307, 7.52, 9.799], [6.847, 2.016, 9.695], [1.684, 10.02, 9.69], [6.724, 6.075, 7.654], [6.841, 6.114, 9.252], [0.088, 4.409, 9.851], [3.599, 3.872, 10.274], [0.734, 4.604, 11.336], [9.876, 7.841, 5.715], [8.093, 5.905, 5.552], [4.953, 9.405, 10.716], [2.8, 4.302, 5.481], [1.184, 4.244, 7.554], [8.641, 5.992, 11.582], [6.195, 1.052, 10.798], [1.438, 6.487, 9.023], [2.244, 1.948, 9.428], [6.268, 3.062, 13.25], [4.736, 4.029, 9.159], [5.75, 5.079, 9.817], [3.598, 0.368, 7.766], [8.024, 10.09, 8.51], [2.16, 6.857, 10.41], [8.275, 5.879, 9.985], [4.524, 2.376, 6.076], [1.084, 0.961, 5.845], [5.212, 10.276, 5.76], [9.383, 9.387, 5.956], [8.63, 9.125, 11.448], [0.467, 7.118, 15.805], [3.543, 1.818, 11.828], [1.238, 4.073, 5.942], [2.177, 0.593, 8.555], [4.113, 4.438, 7.734], [4.846, 10.496, 12.97], [6.049, 7.687, 5.746], [3.673, 7.206, 10.012], [2.629, 0.649, 5.364], [8.255, 9.366, 9.902], [5.87, 10.293, 11.716], [6.734, 9.429, 7.746], [9.28, 9.691, 7.562], [1.032, 0.646, 7.432], [7.578, 3.09, 10.68], [1.365, 3.16, 11.67], [1.424, 8.016, 11.228], [10.432, 10.447, 5.263], [4.257, 4.004, 6.176], [8.785, 2.551, 12.899], [0.027, 5.152, 18.811], [1.191, 9.601, 11.197], [10.108, 9.811, 11.57], [0.467, 5.274, 8.574], [3.33, 0.661, 12.935], [8.682, 7.571, 11.918], [2.127, 10.248, 12.348], [6.55, 6.152, 6.059], [5.146, 9.868, 23.95], [7.612, 8.448, 22.608], [2.596, 9.991, 24.064], [1.068, 3.356, 20.422], [8.984, 8.928, 15.689], [1.057, 1.466, 18.539], [4.961, 10.471, 17.457], [10.119, 10.019, 24.107], [9.448, 1.445, 23.754], [9.461, 0.072, 17.852], [-0.085, 8.262, 22.063], [9.288, 3.002, 18.686], [9.215, 4.782, 23.621], [6.276, 6.73, 20.473], [3.228, 1.352, 16.894], [8.98, 6.613, 20.413], [9.619, 5.038, 16.418], [-0.228, 4.832, 21.959], [2.707, 6.649, 23.991], [7.636, 4.597, 22.437], [3.869, 3.297, 17.573], [0.211, 3.108, 23.9], [8.081, 6.474, 24.082], [6.367, 10.053, 22.381], [1.295, 6.65, 20.394], [2.979, 1.164, 14.416], [5.093, 4.939, 21.957], [1.956, 4.922, 19.573], [5.176, 1.392, 22.145], [-0.093, 8.011, 19.777], [3.851, 8.331, 23.502], [1.541, 3.104, 22.375], [7.222, 2.367, 18.425], [2.364, 8.358, 22.088], [1.252, 10.054, 22.457], [8.98, 7.822, 18.149], [3.903, 1.145, 23.754], [10.057, 0.988, 19.782], [3.686, 3.81, 19.548], [9.273, 8.124, 23.659], [0.021, 6.534, 23.963], [4.953, 8.435, 21.875], [2.441, 4.896, 22.147], [3.827, 9.961, 19.163], [5.428, 1.835, 24.762], [5.303, 5.049, 19.912], [5.225, 1.977, 18.33], [8.298, 3.054, 24.463], [6.577, 6.423, 22.564], [9.117, 4.745, 20.222], [7.686, 0.964, 23.033], [-0.205, 1.29, 21.944], [3.97, 5.032, 23.656], [4.81, 8.233, 19.89], [3.329, 6.671, 16.843], [1.256, 8.337, 18.143], [7.142, 4.056, 19.663], [3.127, 3.109, 23.825], [9.869, 0.717, 14.057], [3.825, 6.471, 19.607], [5.263, 4.882, 17.722], [5.199, 6.861, 23.938], [2.381, 1.24, 22.233], [1.334, 6.558, 22.393], [5.488, 6.643, 16.686], [9.18, 9.563, 20.195], [5.659, 4.387, 24.442], [6.364, 9.636, 20.282], [2.006, 10.271, 18.263], [1.089, 9.972, 20.221], [7.73, 9.569, 18.826], [6.488, 2.902, 23.523], [9.911, 0.153, 15.949], [1.076, 9.988, 16.148], [-0.016, 3.684, 17.285], [2.751, 7.829, 14.379], [6.938, 0.351, 17.492], [5.146, 7.286, 12.198], [6.214, 2.337, 15.026], [7.596, 5.055, 12.397], [7.322, 9.735, 12.239], [3.37, 9.331, 16.774], [3.767, 1.519, 15.525], [9.14, 7.155, 16.411], [8.801, 1.494, 13.786], [1.928, 4.045, 17.553], [5.114, 0.78, 15.525], [4.518, 7.345, 14.001], [2.142, 7.929, 16.269], [5.831, 8.365, 18.024], [5.424, 8.292, 15.245], [7.668, 1.186, 14.538], [4.883, 5.786, 14.869], [7.972, 1.146, 19.762], [10.161, 2.153, 16.246], [7.121, 3.073, 16.417], [4.311, 2.944, 15.508], [7.404, 6.532, 16.121]]}, "run_times": ["melt and quench of 2 cells with the learned potential PET-MAD, 64 runs (170 atoms): 2,229 to 7,857 s each on 4 vCPUs (AMD EPYC, Intel Xeon).", "r²SCAN relaxation, 128 runs (170 atoms): 117 to 1,176 s each on 16 vCPUs (AMD EPYC, Intel Xeon).", "HSE06 single point, 4 runs (170 atoms): 427 to 1,407 s each on 16 vCPUs (AMD EPYC, Intel Xeon)."]}